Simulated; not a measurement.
{"formula": "Pd6PtCu5", "space_group": "Cmmm", "property": "relaxed structure and formation energy", "method": {"name": "r²SCAN", "program": "dft", "known_error": "On alloys and other crystals with few anions or none in our tests, it missed measured formation enthalpies by 0.05 eV per atom and volumes by 1.5% on average. Its competing phases and elements may have used any of our builds. Put on one zero, their energies agreed within 0.13 meV per atom in nine of ten, but about one magnetic run in fifty ended in another state."}, "notes": ["A learned potential took the relaxation's first steps, and DFT finished it. No distortion of lower symmetry was looked for, except any that an order of spins or orbitals brings, so the crystal may be unstable against one.", "The values with spin–orbit coupling rest on a further run, with no atom moved. All the others leave it out.", "The hull is built from a list of measured and predicted phases of these elements, in the same method. Most of those were relaxed by a learned potential and then loosely by DFT, which in a few left the potential's cell as it was.", "In our tests the cohesive energies of 22 transition metals missed by 0.4 eV per atom on average, and a compound carries its elements' errors in proportion.", "The states at the Fermi level are averaged over about 0.1 eV.", "A label such as Pd1 counts that element's sites, in the structure's order.", "The formation energy is relative to fcc Pd (ferromagnetic in r²SCAN, unlike the real metal; the moments lower that metal by about 10 meV per Pd atom), fcc Pt and fcc Cu."], "values": {"formation_energy_eV_per_atom": -0.094, "energy_above_hull_meV_per_atom": 22, "cohesive_energy_eV_per_atom": 4.24, "band_gap_eV": 0.0, "states_at_fermi_level_per_eV_per_atom": 0.73, "unenhanced_sommerfeld_coefficient_mJ_per_K2_per_mol_of_atoms": 1.72, "density_g_per_cm3": 11.71, "volume_Å3_per_atom": 13.61, "magnetic_order": "none", "formation_energy_with_spin_orbit_eV_per_atom": -0.094, "band_gap_with_spin_orbit_eV": 0.0, "states_at_fermi_level_with_spin_orbit_per_eV_per_atom": 0.73, "dimensions_of_bonding": 3, "is_polar": false, "nearest_neighbours_Å": {"Pd–Cu": 2.6, "Pd–Pt": 2.7}, "neighbours": {"Pd1": "6 Cu (2 at 2.60, 2 at 2.62 and 2 at 2.71 Å), 2 Pt at 2.70 Å and 4 Pd at 2.75 Å [cuboctahedron]", "Pd2": "7 Cu at 2.61 to 2.68 Å, 4 Pd (2 at 2.70 and 2 at 2.75 Å) and 1 Pt at 2.71 Å [cuboctahedron]", "Pt": "8 Pd (4 at 2.70 and 4 at 2.71 Å) and 4 Cu at 2.73 Å [cuboctahedron]", "Cu1": "8 Pd (4 at 2.60 and 4 at 2.65 Å) and 4 Cu at 2.74 Å [cuboctahedron]", "Cu2": "8 Pd (6 at 2.68 and 2 at 2.71 Å), 2 Pt at 2.73 Å and 2 Cu at 2.73 Å [cuboctahedron]", "Cu3": "8 Pd (2 at 2.61 and 6 at 2.62 Å) and 4 Cu (2 at 2.73 and 2 at 2.74 Å) [cuboctahedron]"}, "shortest_distances_of_other_pairs_Å": {"Pt–Pt": 3.85}, "lowest_mixture_of_other_formulas": [{"formula": "PdCu", "space_group": "Pm-3m", "share_of_atoms": 0.667, "formation_energy_eV_per_atom": -0.124, "structure_is_from": "the Materials Project"}, {"formula": "Pd2PtCu", "space_group": "Cmmm", "share_of_atoms": 0.333, "formation_energy_eV_per_atom": -0.102, "structure_is_from": "Alexandria"}], "energy_above_that_mixture_meV_per_atom": 22}, "structure": {"cell": {"a": 3.851, "b": 11.628, "c": 7.295}, "sites": [["Pd", "4k", 0, 0, 0.2598], ["Pd", "8n", 0, 0.3316, 0.2562], ["Pt", "2b", 0.5, 0, 0], ["Cu", "2c", 0.5, 0, 0.5], ["Cu", "4i", 0, 0.1665, 0], ["Cu", "4j", 0, 0.1671, 0.5]], "relaxed_in": "r²SCAN", "before_relaxation": {"source": "a calculated one from the Alexandria database", "space_group": "Cmmm", "cell": {"a": 3.901, "b": 11.703, "c": 7.417}, "sites": [["Pd", "4k", 0, 0, 0.2583], ["Pd", "8n", 0, 0.3316, 0.2558], ["Pt", "2b", 0.5, 0, 0], ["Cu", "2c", 0.5, 0, 0.5], ["Cu", "4i", 0, 0.1666, 0], ["Cu", "4j", 0, 0.1666, 0.5]]}}, "notes_on_the_results": {"notes": ["Another structure of this formula, one from Alexandria in space group P2/m, lies 2 meV per atom below the crystal, which counts as a tie, and has nearly the same volume.", "No lower state came from starting with parallel or opposed spins."]}, "run_times": {"relaxation_and_ground_state": ["The learned potential PET-MAD, first guess at the structure, which DFT may not use (12 atoms): 15 s on 4 vCPUs (AMD EPYC).", "r²SCAN single point, 9 runs (12 atoms): from 19 s (240 k-points, light settings) to 64 s (540 k-points) on 4 vCPUs (Intel Xeon), summing to 5.8 min.", "r²SCAN single point, 4 runs (24 atoms, spin-polarised, light settings): from 28 s (120 k-points) to 69 s (150 k-points) on 16 vCPUs (Intel Xeon), summing to 3.0 min.", "r²SCAN relaxation (12 atoms, 240 k-points, 6 steps): 7 s on 16 vCPUs (AMD EPYC).", "r²SCAN single point with band energies (12 atoms, 300 k-points, bands at 244 k-points): 30 s on 16 vCPUs (Intel Xeon).", "r²SCAN single point with density of states (12 atoms, 108 k-points, 864-point k-mesh for the density of states): 10 s on 16 vCPUs (Intel Xeon).", "r²SCAN+SOC single point with density of states (12 atoms, 108 k-points, 864-point k-mesh for the density of states): 31 s on 16 vCPUs (Intel Xeon).", "Together these used 92 vCPU-minutes."]}}